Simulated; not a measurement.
{"formula": "CeUSbN2", "space_group": "I4mm", "property": "magnetic ground state among collinear orders", "method": {"name": "r²SCAN", "program": "dft", "known_error": "On compounds of Ce, Yb and the actinides in our tests, it told rightly whether a magnet has a net moment or is an antiferromagnet in 29 of 41, and gave moments to 30 of 43 that have no magnetic order. Its competing phases and elements may have used any of our builds. Put on one zero, their energies agreed within 0.13 meV per atom in nine of ten, but about one magnetic run in fifty ended in another state."}, "notes": ["The moments are spins alone, and a site's is that within a sphere whose radius is about 0.4 of its atom's shortest bond.", "The values with spin–orbit coupling rest on a further run, with no atom moved and the spins started along c. All the others leave it out. A small change in an actinide's spin doesn't show that the coupling matters little.", "r²SCAN leaves the 4f electron of trivalent Ce at the Fermi level, which can make an insulator a metal. A partly filled 4f shell has several states in r²SCAN, and a calculation can end in one that is up to 0.1 eV per atom above the lowest.", "A partly filled 5f shell has several states in r²SCAN, and a calculation can end in one that is up to 0.1 eV per atom above the lowest, with another gap and another ranking of the magnetic orders. In our tests, r²SCAN's volumes for metals with moments on uranium ran from 4% too small to 7% too large. In our tests against measurement, r²SCAN bound U₂N₃ too strongly, by 0.12 to 0.15 eV per atom, though it had UN's formation energy right.", "The moments on uranium are the spins alone, without the orbital moment, which opposes the spin and is usually as large or larger. The real moments on uranium, and their order, may be quite different, and in many such metals they vanish.", "DFT can miss strong correlation in the 5f bands of uranium, so the real states at the Fermi level may be quite different.", "The ground state's two gaps alone don't show whether spin–orbit coupling has inverted the bands.", "r²SCAN can give a metal moments that are too large, or that the real one lacks, and can choose the wrong order."], "caution": "Some of these results are doubtful; see the notes after them.", "structure": {"cell": {"a": 3.907, "c": 12.713}, "sites": [["Ce", "2a", 0, 0, 0], ["U", "2a", 0, 0, 0.3192], ["Sb", "2a", 0, 0, 0.6597], ["N", "4b", 0, 0.5, 0.3993]], "relaxed_in": "r²SCAN", "starting_structure": "a calculated one from the Alexandria database"}, "values": {"magnetic_order": "antiferromagnetic", "kind_of_order_is_decided_in_this_method": true, "net_moment_μB_per_formula_unit": 0.0, "site_moments_μB": {"Ce": [0.19, -0.19], "U": [1.05, -1.05], "Sb": [0.11, -0.11], "N": [0.08, -0.08]}, "with_spin_orbit": {"sizes_of_spin_moments_μB": {"Ce": 0.16, "U": 0.88}}, "without_it_on_the_same_k_points": {"sizes_of_spin_moments_μB": {"Ce": 0.19, "U": 1.05}}, "list_of_orders": [{"order": "the ground state's order (spins opposed in none of the U–U pairs at 3.91 Å and all at 6.92 Å)", "energy_meV_per_magnetic_atom": -9.3}, {"order": "parallel spins", "energy_meV_per_magnetic_atom": 0}, {"order": "spins opposed in half of the U–U pairs at 3.91 Å and half at 6.92 Å", "energy_meV_per_magnetic_atom": 33}, {"order": "spins opposed in all of the U–U pairs at 3.91 Å and half at 6.92 Å", "energy_meV_per_magnetic_atom": 42}]}, "ground_state": {"method": "r²SCAN", "program": "dft", "energy_above_hull_meV_per_atom": 0}, "notes_on_the_results": {"notes": ["By their coarse meshes of k-points, the list's energies can be several meV off.", "Spins are parallel out to 5.52 Å, and opposed in all of the U–U pairs at 6.93 Å and in none at 7.81 Å. The spins form alternating (001) layers, 6.4 Å apart.", "This is the lowest state found from five collinear starts. The list's distances and energies, per U, are from rougher runs with fewer k-points, on the structure relaxed from parallel spins. With the two compared states relaxed and with the full k-points, this state lies 10.0 meV per U below parallel spins. The list leaves out the state without moments, which lies at +371.", "The ground state's bands, in r²SCAN, touch or overlap only slightly, and that functional can close a real gap."]}}